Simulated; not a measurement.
{"formula": "CaMgSn2Se4", "space_group": "P2/m", "property": "electric field gradients and quadrupole couplings", "method": {"name": "r²SCAN+rVV10", "program": "dft", "known_error": "In our tests on 74 crystals, 83 quadrupole couplings of various elements lay typically 10% from the measured ones, and within 25% four times in five, though small ones can be far off."}, "notes": ["The gradients are for atoms at rest. Vzz is the tensor's principal value of largest size. A coupling is the size of eQVzz/h, for the isotope's tabulated quadrupole moment Q (Stone, IAEA, INDC(NDS)-0833, 2021). A site's number counts its element's sites in the structure's order.", "Spin–orbit coupling is left out, which can move the gradients at and beside Sn. In our tests it moved some heavy elements' by next to nothing, and Bi's in Bi₂Se₃ by over half."], "caution": "Some of these results are doubtful; see the notes after them.", "values": {"sites": {"Ca": {"Vzz_1e21_V_per_m2": 0.5, "asymmetry": 0.67, "isotope": "43Ca", "quadrupole_coupling_size_MHz": 0.498, "highest_NQR_line_MHz": 0.102}, "Mg": {"Vzz_1e21_V_per_m2": 0.106, "asymmetry": 0.87, "Vzz_axis": "at 48° to its shortest bond (to Se)", "isotope": "25Mg", "quadrupole_coupling_size_MHz": 0.51, "highest_NQR_line_MHz": 0.138}, "Sn1": {"Vzz_1e21_V_per_m2": 0.73, "asymmetry": 0.62}, "Sn2": {"Vzz_1e21_V_per_m2": 0.39, "asymmetry": 0.02}, "Se1": {"Vzz_1e21_V_per_m2": -6.05, "asymmetry": 0.54}, "Se2": {"Vzz_1e21_V_per_m2": 6.0, "asymmetry": 0.29}}}, "structure": {"cell": {"a": 7.178, "b": 4.136, "c": 7.248, "beta": 109.24}, "sites": [["Ca", "1a", 0, 0, 0], ["Mg", "1e", 0.5, 0.5, 0], ["Sn", "1f", 0, 0.5, 0.5], ["Sn", "1g", 0.5, 0, 0.5], ["Se", "2m", 0.2669, 0, 0.7709], ["Se", "2n", 0.2547, 0.5, 0.2354]], "relaxed_in": "r²SCAN+rVV10", "starting_structure": "a calculated one from the Alexandria database"}, "ground_state": {"method": "r²SCAN+rVV10", "program": "dft", "energy_above_hull_meV_per_atom": 94, "magnetic_order": "none"}, "notes_on_the_results": {"notes": ["Where the asymmetry is near 1, Vzz's sign and axis say little.", "The remaining notes are on the crystal's structure and ground state.", "At its size, the gap in r²SCAN+rVV10 is typically 20 to 40% too narrow, by our tests, and can be under half the real one."]}, "run_times": {"this_property": ["r²SCAN+rVV10 single point with electric field gradients (8 atoms, 200 k-points): 18 s on 4 vCPUs (AMD EPYC)."]}}